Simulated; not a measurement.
{"formula": "Cu2CdGeS4", "space_group": "I-42m", "property": "electric field gradients and quadrupole couplings", "method": {"name": "r²SCAN", "program": "dft", "known_error": "In our tests on 74 crystals, 83 quadrupole couplings of various elements lay typically 10% from the measured ones, and within 25% four times in five, though small ones can be far off."}, "notes": ["The gradients are for atoms at rest. Vzz is the tensor's principal value of largest size. A coupling is the size of eQVzz/h, for the isotope's tabulated quadrupole moment Q (Stone, IAEA, INDC(NDS)-0833, 2021).", "The remaining notes are on the crystal's structure and ground state.", "r²SCAN puts Cu's and Ag's filled d levels too high, so such a compound's gap is typically 0.6 to 1.1 eV too narrow, and can close."], "structure": {"cell": {"a": 5.495, "c": 10.474}, "sites": [["Cu", "4d", 0, 0.5, 0.25], ["Cd", "2a", 0, 0, 0], ["Ge", "2b", 0, 0, 0.5], ["S", "8i", 0.2267, 0.2267, 0.3663]], "relaxed_in": "r²SCAN", "starting_structure": "a calculated one from the Alexandria database"}, "values": {"sites": {"Cu": {"Vzz_1e21_V_per_m2": -0.5, "asymmetry": 0.0, "Vzz_axis": "along c", "isotope": "63Cu", "quadrupole_coupling_size_MHz": 2.66, "highest_NQR_line_MHz": 1.33}, "Cd": {"Vzz_1e21_V_per_m2": 5.63, "asymmetry": 0.0}, "Ge": {"Vzz_1e21_V_per_m2": -0.72, "asymmetry": 0.0, "isotope": "73Ge", "quadrupole_coupling_size_MHz": 3.42, "highest_NQR_line_MHz": 0.57}, "S": {"Vzz_1e21_V_per_m2": 12.0, "asymmetry": 0.19, "isotope": "33S", "quadrupole_coupling_size_MHz": 20.1, "highest_NQR_line_MHz": 10.1}}}, "ground_state": {"method": "r²SCAN", "program": "dft", "energy_above_hull_meV_per_atom": 0, "magnetic_order": "none"}, "notes_on_the_results": {"notes": ["By Löwdin's projections, Cu's d orbitals hold 9.81 electrons, and dxy + dx²−y² − (dxz + dyz)/2 − dz² is −0.03, with z along the axis of Vzz. These counts move charge from anions to cations, so they compare only between sites with like neighbours, and to about 0.03 electron. A positive imbalance makes Vzz more positive, but uneven p orbitals, which aren't counted, often outweigh it."]}, "run_times": {"this_property": ["r²SCAN single point with electric field gradients (8 atoms, 245 k-points): 9 s on 4 vCPUs (AMD EPYC).", "r²SCAN single point (8 atoms, 245 k-points): 13 s on 4 vCPUs (AMD EPYC).", "Together these used 88 vCPU-seconds."]}}